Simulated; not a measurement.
{"formula": "CuZn", "space_group": "Pm-3m", "property": "the elastic constants, and the bulk, shear and Young's moduli", "method": {"name": "small strains, starting from the crystal as relaxed in MS2", "program": "VASP 6.6.1", "run_in": "MS2", "as_run": ["VASP strained the relaxed crystal, in MS2."], "in_general": "The cell is strained slightly along each independent direction, its atoms are relaxed, and the elastic constants are read from the stresses, in the ground state's own method and magnetic order. The moduli are Hill's means for a dense polycrystal at 0 K. They say how a perfect crystal gives at first, and nothing of when it yields or breaks. Our DFT code, VASP or ABINIT gives the forces and stresses, and our own scripts fit the constants to them. Outside our DFT code they also relax the atoms, and they correct VASP's stress for its cutoff."}, "notes": ["VASP strained the relaxed crystal, in MS2."], "caution": "Some of these results are doubtful; see the notes after them.", "structure": {"cell": {"a": 2.901}, "sites": [["Cu", "1a", 0, 0, 0], ["Zn", "1b", 0.5, 0.5, 0.5]], "relaxed_in": "MS2", "starting_structure": "a measured one from the Crystallography Open Database"}, "values": {"bulk_modulus_in_GPa": 140, "shear_modulus_in_GPa": 39, "Young's_modulus_in_GPa": 106}, "notes_on_the_results": {"notes": ["Elastic constants in GPa (atoms relaxed under strains of about 2%): C₁₁ = 149, C₁₂ = 136, C₄₄ = 98.9.", "A polycrystal, by Hill's mean: bulk modulus 140 GPa, shear modulus 38.7 GPa, Young's modulus 106 GPa, Poisson's ratio 0.37. The crystal is so anisotropic that the mean is only a rough guide, since Reuss's and Voigt's bounds put the shear modulus between 15.4 and 62.1 GPa."]}, "run_times": {"this_calculation": ["The learned potential PET-OMat, finite-difference Hessian to precondition DFT's relaxation, 2 runs (2 atoms): 1 s each on 4 vCPUs (AMD EPYC).", "VASP, MS2 relaxation in a fixed cell for the elastic constants, 2 runs (2 atoms, 28×28×28 k-mesh, 1 step): 3.9 to 4.7 min each on 16 vCPUs (AMD EPYC).", "Together these used 2.3 vCPU-hours."]}}